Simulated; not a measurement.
{"formula": "C12H40As2Mn3N8S8", "space_group": "P-1", "property": "relaxed structure and formation energy", "method": {"name": "r²SCAN+rVV10", "program": "dft", "known_error": "On molecular and organic crystals with hydrogen in our tests, none with a Hubbard U, it put 14 formation energies 0.1 eV per atom below their measured enthalpies, and made volumes 5% too small, on average. Its competing phases and elements may have used any of our builds. Put on one zero, their energies agreed within 0.13 meV per atom in nine of ten, but about one magnetic run in fifty ended in another state."}, "notes": ["The hull is built from a list of measured and predicted phases of these elements, in the same method. Most of those were relaxed by a learned potential and then loosely by DFT, which in a few left the potential's cell as it was.", "In our tests the cohesive energies of 22 transition metals missed by 0.4 eV per atom on average, and a compound carries its elements' errors in proportion.", "The formation energy leaves out zero-point energy, which matters with so much hydrogen, and in our tests those of compounds rich in N–H bonds lay 0.06 to 0.19 eV per atom below their measured enthalpies.", "An organic compound can lie far above the hull and still keep, since its bonds change only over high barriers.", "The groups are judged by their atoms' distances, and leave out bonds to metals.", "A label such as N1 counts that element's sites, in the structure's order.", "Our list of phases has no other structure of this formula, so none was compared.", "Its gap is called direct or indirect in the zone of the magnetic cell, which is twice as large as the crystal's primitive cell and folds its bands.", "Without a U, the gap in r²SCAN+rVV10 of a compound with moments on an open d shell can be several times too narrow.", "r²SCAN+rVV10 can choose the wrong magnetic order, or give one to a crystal that really has none."], "structure": {"cell": {"a": 6.904, "b": 10.341, "c": 10.661, "alpha": 87.32, "beta": 87.09, "gamma": 87.47}, "sites": [["N", "2i", 0.1621, 0.1825, 0.9442], ["N", "2i", 0.2189, 0.7967, 0.4409], ["N", "2i", 0.2399, 0.8563, 0.0196], ["N", "2i", 0.3018, 0.7066, 0.6821], ["H", "2i", 0.0122, 0.7378, 0.1976], ["H", "2i", 0.029, 0.6609, 0.5192], ["H", "2i", 0.0734, 0.3798, 0.8994], ["H", "2i", 0.1022, 0.8412, 0.3993], ["H", "2i", 0.1161, 0.4816, 0.6789], ["H", "2i", 0.125, 0.7125, 0.9211], ["H", "2i", 0.1718, 0.6987, 0.7315], ["H", "2i", 0.2233, 0.2162, 0.0214], ["H", "2i", 0.1919, 0.5964, 0.4022], ["H", "2i", 0.2709, 0.1679, 0.8778], ["H", "2i", 0.2636, 0.5238, 0.0449], ["H", "2i", 0.2626, 0.408, 0.559], ["H", "2i", 0.305, 0.8693, 0.1019], ["H", "2i", 0.3321, 0.8018, 0.3761], ["H", "2i", 0.3442, 0.871, 0.9493], ["H", "2i", 0.3641, 0.4406, 0.7028], ["H", "2i", 0.3551, 0.6284, 0.1516], ["H", "2i", 0.4111, 0.6861, 0.7421], ["H", "2i", 0.4638, 0.6109, 0.5446], ["H", "2i", 0.4495, 0.6296, -0.0065], ["Mn", "1a", 0, 0, 0], ["Mn", "2i", 0.3081, 0.9098, 0.6014], ["C", "2i", 0.0188, 0.2819, 0.8993], ["C", "2i", 0.1666, 0.7249, 0.0174], ["C", "2i", 0.179, 0.6616, 0.4807], ["C", "2i", 0.2616, 0.4772, 0.6333], ["C", "2i", 0.3137, 0.6118, 0.5828], ["C", "2i", 0.3174, 0.6206, 0.0537], ["As", "2i", 0.247, 0.1304, 0.296], ["S", "2i", 0.0121, 0.9697, 0.7476], ["S", "2i", 0.2346, 0.325, 0.2195], ["S", "2i", 0.2984, 0.133, 0.4964], ["S", "2i", 0.4948, 0.0135, 0.2219]], "relaxed_in": "r²SCAN+rVV10", "before_relaxation": {"source": "a measured one from the Crystallography Open Database", "space_group": "P-1", "cell": {"a": 6.965, "b": 10.491, "c": 10.934, "alpha": 86.69, "beta": 87.02, "gamma": 87.19}, "sites": [["N", "2i", 0.152, 0.1801, 0.9448], ["N", "2i", 0.2199, 0.7971, 0.4458], ["N", "2i", 0.2444, 0.8605, 0.0186], ["N", "2i", 0.2964, 0.7089, 0.6825], ["H", "2i", 0.0127, 0.737, 0.185], ["H", "2i", 0.0517, 0.6562, 0.5102], ["H", "2i", 0.0609, 0.3608, 0.9032], ["H", "2i", 0.1115, 0.8334, 0.4152], ["H", "2i", 0.1287, 0.4795, 0.6667], ["H", "2i", 0.1468, 0.7094, 0.9417], ["H", "2i", 0.1884, 0.7015, 0.7307], ["H", "2i", 0.2088, 0.2081, 0.0097], ["H", "2i", 0.2162, 0.6102, 0.4176], ["H", "2i", 0.2435, 0.1648, 0.8856], ["H", "2i", 0.2799, 0.5473, 0.0714], ["H", "2i", 0.2817, 0.4248, 0.5709], ["H", "2i", 0.3057, 0.8735, 0.087], ["H", "2i", 0.3129, 0.7991, 0.3855], ["H", "2i", 0.3284, 0.8706, 0.9538], ["H", "2i", 0.3439, 0.4568, 0.7009], ["H", "2i", 0.3621, 0.6499, 0.1507], ["H", "2i", 0.3976, 0.6927, 0.7299], ["H", "2i", 0.4341, 0.6096, 0.5555], ["H", "2i", 0.4405, 0.6357, 0.0149], ["Mn", "1a", 0, 0, 0], ["Mn", "2i", 0.3063, 0.9097, 0.5998], ["C", "2i", 0.0105, 0.2766, 0.8999], ["C", "2i", 0.174, 0.7294, 0.0253], ["C", "2i", 0.1871, 0.6635, 0.4864], ["C", "2i", 0.2602, 0.4821, 0.636], ["C", "2i", 0.3007, 0.6144, 0.5887], ["C", "2i", 0.3285, 0.6314, 0.0697], ["As", "2i", 0.2517, 0.126, 0.2945], ["S", "2i", 0.0048, 0.9726, 0.7439], ["S", "2i", 0.2408, 0.3157, 0.214], ["S", "2i", 0.2975, 0.1331, 0.4897], ["S", "2i", 0.4978, 0.0095, 0.2275]]}}, "values": {"formation_energy_eV_per_atom": -0.291, "energy_above_hull_meV_per_atom": 67, "cohesive_energy_eV_per_atom": 3.93, "band_gap_eV": 1.12, "gap_is_direct": true, "least_direct_gap_eV": 1.12, "density_g_per_cm3": 1.9, "volume_Å3_per_atom": 10.39, "magnetic_order": "antiferromagnetic", "kind_of_order_is_decided_in_this_method": true, "net_moment_μB_per_formula_unit": 0.0, "covalent_groups_of_non_metals_per_formula_unit": {"C3H10N2": 4, "AsS4": 2}, "dimensions_of_bonding": 2, "is_polar": false, "nearest_neighbours_Å": {"N–H": 1.02, "H–C": 1.09, "As–S": 2.14, "N–Mn": 2.19}, "neighbours": {"N1, N2, N3 and N4": "2 H at 1.02 to 1.03 Å (106 to 109° apart), 1 C at 1.47 Å and 1 Mn at 2.19 to 2.28 Å (C–N–Mn 108 to 112°)", "H1, H2, H3, H5, H6, H9, H11, H12, H16, H17, H19 and H20": "1 C at 1.09 to 1.10 Å", "H4 and H10": "1 N at 1.02 Å, facing 1 S at 2.57 to 2.65 Å (N–H···S 143 to 145°)", "H7 and H14": "1 N at 1.02 Å, facing 1 S at 2.85 to 2.91 Å (N–H···S 133 to 160°)", "H8, H13, H15 and H18": "1 N at 1.02 to 1.03 Å, facing 1 S at 2.39 to 2.50 Å (N–H···S 146 to 157°)", "Mn1": "4 N (2 at 2.19 and 2 at 2.28 Å) and 2 S at 2.72 Å [MnN₄S₂ octahedron, angles 79 to 101°]", "Mn2": "2 N at 2.23 and 2.24 Å (76° apart) and 4 S at 2.52 to 2.88 Å [MnN₂S₄ octahedron, uneven bonds, angles 76 to 111°]", "C1 and C3": "2 H at 1.09 to 1.10 Å (108° apart), 1 N at 1.47 Å and 1 C at 1.52 Å (N–C–C 109 to 111°)", "C2 and C5": "1 H at 1.09 Å, 1 N at 1.47 Å and 2 C at 1.52 Å", "C4 and C6": "3 H at 1.09 to 1.10 Å and 1 C at 1.52 Å", "As": "4 S (1 at 2.14 and 3 at 2.19 Å) [AsS₄ tetrahedron, angles 103 to 114°]", "S1": "1 As at 2.19 Å and 2 Mn at 2.58 and 2.72 Å", "S2": "1 As at 2.14 Å", "S3": "1 As at 2.19 Å and 2 Mn at 2.52 and 2.88 Å", "S4": "1 As at 2.19 Å and 1 Mn at 2.55 Å (As–S–Mn 88°)"}, "shortest_distances_of_other_pairs_Å": {"Mn–C": 3.02, "Mn–Mn": 3.83}, "lowest_mixture_of_other_formulas": [{"formula": "(NH4)2S", "space_group": "Fm-3m", "share_of_atoms": 0.586, "formation_energy_eV_per_atom": -0.377, "structure_is_from": "OQMD"}, {"formula": "CH4", "space_group": "I-43m", "share_of_atoms": 0.137, "formation_energy_eV_per_atom": -0.258, "structure_is_from": "the Materials Project"}, {"formula": "C", "share_of_atoms": 0.137}, {"formula": "MnS", "space_group": "F-43m", "share_of_atoms": 0.076, "formation_energy_eV_per_atom": -1.103, "structure_is_from": "the Materials Project"}, {"formula": "NH4MnAs3S6", "space_group": "R3", "share_of_atoms": 0.046, "formation_energy_eV_per_atom": -0.392}, {"formula": "As", "share_of_atoms": 0.018}], "energy_above_that_mixture_meV_per_atom": 67}, "measured": ["Measured at an unlisted temperature: a = 6.965 Å, b = 10.491 Å, c = 10.934 Å, α = 86.69°, β = 87.02° and γ = 87.19° (Yue et al., Journal of Solid State Chemistry, 2016; COD 1561603). The relaxed volume is 4.7% smaller. In the measured cell, the relaxed fractional coordinates put every atom but H within 0.24 Å of its measured place, and every H within 0.42 Å. A measured place of H is often rough, above all where it was found with X-rays, which hardly see H and put it too near the atom that it is bonded to."], "notes_on_the_results": {"notes": ["DFT reaches this structure both by itself and after a learned potential has taken the relaxation's first steps. No distortion of lower symmetry was looked for, except any that an order of spins or orbitals brings, so the crystal may be unstable against one.", "Through its 4 N and 2 S, Mn1 shares corners with 2 Mn (Mn–S–Mn 128°) and 2 As. Through its 2 N and 4 S, Mn2 shares edges with 1 Mn and 1 As, and corners with 1 Mn (Mn–S–Mn 128°) and 2 As. Through its 4 S, As shares an edge with 1 Mn, and corners with 3 Mn. That count leaves out C.", "The strongest bonds, judged by their lengths, form layers, and the shortest contact between those is H–H at 2.15 Å. Between atoms other than H it is C–S at 3.51 Å.", "The formation energy is relative to N₂ molecules, H₂ molecules, antiferromagnetic δ-Mn (lower in r²SCAN+rVV10 than its usual form), graphite, grey As and orthorhombic S₈.", "The MnS in the mixture lies 13 meV per atom below its usual form, which is in space group Fm-3m (COD 9008675)."]}, "run_times": {"relaxation_and_ground_state": ["The learned potential PET-OMat, first guess at the structure, which DFT may not use (73 atoms): 51 s on 4 vCPUs (AMD EPYC).", "r²SCAN+rVV10 single point, 25 runs (spin-polarised): from 21 s (73 atoms, 18 k-points) to 64 s (73 atoms, 64 k-points) on 16 vCPUs (AMD EPYC), summing to 16 min.", "r²SCAN+rVV10 relaxation, 6 runs (spin-polarised): from 26 s (73 atoms, 18 k-points, 2 steps) to 6.4 min (146 atoms, 32 k-points, 8 steps) on 16 vCPUs (AMD EPYC), summing to 11 min.", "r²SCAN+rVV10 single point with band energies, 2 runs (146 atoms, 32 k-points, spin-polarised): 3.0 min (bands at 45 k-points) and 3.6 min (bands at 49 k-points) on 16 vCPUs (AMD EPYC).", "Together these used 9.2 vCPU-hours."]}}